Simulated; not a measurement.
{"formula": "Zr2V3Ni", "space_group": "R-3m", "property": "altermagnetism and spin splitting", "method": {"name": "r²SCAN", "program": "dft", "known_error": "Its classing of a given order agreed with a second analysis for all 137 antiferromagnets in our tests, so it is as sure as the calculated order and structure."}, "caution": "The crystal's structure or ground state is in some doubt; see the notes after the results.", "values": {"is_altermagnet": false, "largest_spin_moment_within_a_sphere_μB": 0.63}, "structure": {"cell": {"a": 5.064, "c": 12.911}, "sites": [["Zr", "6c", 0, 0, 0.3733], ["V", "9d", 0.5, 0, 0.5], ["Ni", "3a", 0, 0, 0]], "relaxed_in": "r²SCAN", "starting_structure": "a calculated one from the Alexandria database"}, "ground_state": {"method": "r²SCAN", "program": "dft", "energy_above_hull_meV_per_atom": 35, "magnetic_order": "antiferromagnetic", "kind_of_order_is_decided_in_this_method": false}, "notes_on_the_results": {"notes": ["In the calculated order, spins are opposed in 2/3 of the V–V pairs at 2.53 Å. The real crystal's pattern can be another.", "It isn't an altermagnet, since a translation takes one spin's atoms to the other's, which makes the two spins' bands the same at every k-point. None of the orders that were searched is one.", "The remaining notes are on the crystal's structure and ground state.", "The magnetic order is undecided, since the lowest states are too close to rank with confidence. DFT often gives a metal weak moments that the real one lacks, so this one's may not be real.", "In its magnetic order, a distortion strains the crystal by up to 0.2% and shifts atoms by up to 0.01 Å, which is averaged out in the structure that is given."]}}